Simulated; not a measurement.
{"fragment": "Al(dmap)Cl", "formula": "AlC5H12NOCl", "abbreviations": {"dmap": "1-dimethylamino-2-propoxide, C5H12NO"}, "face": "Ni₂Al₃(10-11)", "about": "Part of a network of reactions for the thermal atomic layer deposition of Ni2Al3 on itself. The slab was cut from the crystal at rev-vdW-DF2's lattice (a = 4.023, c = 4.895 Å), and is 8.5 Å thick, with its lowest 56% of atoms held and Al outermost. In rev-vdW-DF2 it had the lowest surface energy of 27 endings of 9 low-index faces that aren't polar, each in its smallest cell, at chemical potentials midway between those of the film's equilibria with its two neighbouring solids. In rev-vdW-DF2's tests of this slab with Cl, CO and an adatom, a finer k-mesh than the energies' moved an energy of adsorption by up to 0.01 eV (0.9%), a wider cell (where the site was the same) by 0.01 eV (0.9%), and more held layers by 0.04 eV (2.9%), where the percentages are of those energies' mean size.", "method": "Plane-wave PAW DFT. rev-vdW-DF2 made the structures and vibrations, from starts that learned potentials proposed, and r²SCAN+rVV10, optB88-vdW and RPBE are single points on those structures. optB88-vdW is close kin to rev-vdW-DF2, so their agreement shows little, and RPBE has no dispersion, so it binds large fragments too weakly. A star marks what is adsorbed. Each fragment is alone in its cell on a clean face, where a film that grows is crowded and rough. Energies are electronic, with no zero-point energy unless they say so. The slab is Al60Ni30, with its lowest 50 atoms held, in a cell of 1.21 nm² by 27.5 Å, with a dipole correction. Its k-mesh is 2×2 shifted for structures and 3×3 for energies, which are extrapolated from a Gaussian smearing of 0.2 eV. Each energy had a search for lower electronic states. rev-vdW-DF2's also tested for a magnet, and the other methods have spin only where it found one. Free molecules and solids were relaxed in rev-vdW-DF2 too, in cells and meshes of their own, and each method has one cutoff for them and the slab. Atoms count as bonded within 1.22 times the sum of their covalent radii plus 0.1 Å, and hollows of different stacking aren't told apart. Wavenumbers are with the slab held still, so by the reduced mass the stretch of a bond to one of its atoms is too low, by up to about half where that atom is much the lighter.", "search": "The learned potential PET-MAD relaxed 112 starts, which were made by docking it at random sites. It then tried 96 changes to the lowest. Another learned potential relaxed 144 more starts. DFT relaxed 5 of the proposed structures.", "known_errors": ["Against 9 binding energies of H, O and small molecules on Ru, Rh and Ir, derived from measurements, the mean absolute error was 0.33 eV (29% of the mean size) in rev-vdW-DF2, 0.49 (43%) in r²SCAN+rVV10, 0.33 (29%) in optB88-vdW and 0.29 (25%) in RPBE. In rev-vdW-DF2, all of them were too strong. RPBE's error is mostly that of NH₃ and two alkanes, which it binds too weakly or not at all. In rev-vdW-DF2, 7 differences between them of over 0.2 eV (0.61 on average) were 25% off, and 100% had the right sign. So rev-vdW-DF2 missed our pass mark (0.2 eV and 25%, with differences under 50% off and 85% right in sign). Trends between faces are barely tested. No measured case had a halogen, a precursor or a large ligand, or was on Mo or a compound.", "In all 26 whole reactions that were checked against tabulated enthalpies (of metal halides, carbonyls and RuO₄), all four methods put the way from the gaseous precursor to the film too far uphill, by a mean 1.6 to 1.9 eV a molecule (47% to 57% of the mean size). Their spread doesn't show this error, and how it's shared among the steps is unknown.", "A random 75 early fragments were searched again, about three times as hard and from another seed. In rev-vdW-DF2 that found a state over 0.1 eV lower (3% of a mean formation energy) in 6 of them, by at most 0.8 eV. The larger ones among them had had about 50 to 65 starts on PET-MAD, where later ones have 112."], "first_starts_that_became_something_else_on_PET-MAD": {"Al(dmap)* + Cl*": 5}, "formation_energy_eV": {"reaction": "Al(solid) + 5 CH4(g) + H2O(g) + NH3(g) + HCl(g) → Al(dmap)Cl* + 7 H2(g)", "rev-vdW-DF2": 0.09, "r²SCAN+rVV10": 0.48, "optB88-vdW": -0.32, "RPBE": 2.65, "range": "2.97 eV, 336% of their mean size (0.80 eV without RPBE)", "signs": "differ"}, "in_rev-vdW-DF2": {"bonded": "Al to 2 Al; O to 1 Al", "bonds_to_the_slab_Å": {"Al1–Al(s)": [2.51, 3.08], "O8–Al(s)": [1.93]}, "own_bonds_Å": {"C2–C6": 1.52, "Al1–O8": 1.87, "C6–O8": 1.45, "C6–C9": 1.53, "Al1–N12": 2.08, "C9–N12": 1.49, "N12–C13": 1.48, "N12–C17": 1.48, "Al1–Cl21": 2.2}, "bader_charge_e": -0.73, "bader_charges_e": {"Al1": 1.13, "C2": 0.02, "C6": 0.47, "O8": -1.43, "C9": 0.28, "N12": -1.12, "C13": 0.29, "C17": 0.27, "Cl21": -0.85}, "work_function_eV": {"clean": 3.87, "with_it": 2.67}, "largest_move_of_a_slab_atom_Å": 0.31, "poses_and_their_eV_above_it_on_the_structures_mesh": [["Al to 2 Al; O to 1 Al", 0.0], ["Al to 4 Al; O to 1 Al; Cl to 1 Al", 0.32], ["Al to 2 Al; O to 1 Al", 0.41]], "structure_Å": "Al1 0.00 0.00 2.37; C2 1.33 -3.61 3.50; H3 0.26 -3.72 3.72; H4 1.91 -3.94 4.38; H5 1.58 -4.28 2.66; C6 1.65 -2.17 3.16; H7 2.70 -2.09 2.82; O8 0.81 -1.66 2.10; C9 1.41 -1.28 4.39; H10 2.23 -1.40 5.12; H11 0.46 -1.57 4.86; N12 1.28 0.15 3.99; C13 0.76 0.96 5.12; H14 0.62 1.99 4.78; H15 1.47 0.94 5.96; H16 -0.21 0.56 5.43; C17 2.60 0.70 3.57; H18 2.47 1.74 3.25; H19 3.31 0.65 4.41; H20 3.00 0.13 2.72; Cl21 -1.90 -0.33 3.43; Al(s) 0.86 -2.01 0.20; Al(s) 0.28 1.06 0.11"}, "run_times": ["a search for a fragment's poses with the learned potential PET-MAD (111 atoms): 1,269 s on 16 vCPUs (Intel Xeon).", "relaxations with a learned potential, and not DFT (111 atoms): 16 s on one shared H100.", "rev-vdW-DF2 relaxation of a slab, 6 runs (90 to 111 atoms): 31 to 1,056 s each on 16 vCPUs (AMD EPYC, Intel Xeon).", "rev-vdW-DF2 single point on a slab, with a search for lower electronic states, 3 runs (90 to 111 atoms): 22 to 634 s each on 16 vCPUs (AMD EPYC, Intel Xeon).", "r²SCAN+rVV10 single point on a slab, with a search for lower electronic states, 2 runs (90 to 111 atoms): 209 to 239 s each on 16 vCPUs (Intel Xeon).", "optB88-vdW single point on a slab, with a search for lower electronic states, 2 runs (90 to 111 atoms): 123 to 139 s each on 16 vCPUs (Intel Xeon).", "RPBE single point on a slab, with a search for lower electronic states, 2 runs (90 to 111 atoms): 109 to 205 s each on 16 vCPUs (Intel Xeon).", "rev-vdW-DF2 force constants of an adsorbate by finite differences in the DFT code, 4 runs (111 atoms): 482 to 1,414 s each on 16 vCPUs (AMD EPYC, Intel Xeon)."]}